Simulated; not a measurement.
{"formula": "LaIrPdGe2", "space_group": "I-4m2", "property": "relaxed structure and formation energy", "method": {"name": "r²SCAN", "program": "dft", "known_error": "On alloys and other crystals with few anions or none in our tests, it missed measured formation enthalpies by 0.05 eV per atom and volumes by 1.5% on average. Its competing phases and elements may have used any of our builds. Put on one zero, their energies agreed within 0.13 meV per atom in nine of ten, but about one magnetic run in fifty ended in another state."}, "notes": ["A learned potential took the relaxation's first steps, and DFT finished it. No distortion of lower symmetry was looked for, except any that an order of spins or orbitals brings, so the crystal may be unstable against one.", "The values with spin–orbit coupling rest on a further run, with no atom moved. All the others leave it out.", "The hull is built from a list of measured and predicted phases of these elements, in the same method. Most of those were relaxed by a learned potential and then loosely by DFT, which in a few left the potential's cell as it was.", "In our tests the cohesive energies of 22 transition metals missed by 0.4 eV per atom on average, and a compound carries its elements' errors in proportion.", "The states at the Fermi level are averaged over about 0.1 eV.", "The formation energy is relative to double hcp La, fcc Ir, fcc Pd (ferromagnetic in r²SCAN, unlike the real metal; the moments lower that metal by about 10 meV per Pd atom) and diamond Ge."], "values": {"formation_energy_eV_per_atom": -0.806, "energy_above_hull_meV_per_atom": 84, "cohesive_energy_eV_per_atom": 5.39, "band_gap_eV": 0.0, "states_at_fermi_level_per_eV_per_atom": 0.88, "unenhanced_sommerfeld_coefficient_mJ_per_K2_per_mol_of_atoms": 2.07, "density_g_per_cm3": 10.11, "volume_Å3_per_atom": 19.15, "magnetic_order": "none", "formation_energy_with_spin_orbit_eV_per_atom": -0.804, "band_gap_with_spin_orbit_eV": 0.0, "states_at_fermi_level_with_spin_orbit_per_eV_per_atom": 0.84, "dimensions_of_bonding": 3, "is_polar": false, "nearest_neighbours_Å": {"Ir–Ge": 2.5, "Pd–Ge": 2.5, "La–Ge": 3.31}, "neighbours": {"La": "8 Ge at 3.31 Å, 4 Ir at 3.37 Å and 4 Pd at 3.37 Å [2 more Ge at 3.89 Å]", "Ir": "4 Ge at 2.50 Å, 4 Pd at 3.03 Å and 4 La at 3.37 Å", "Pd": "4 Ge at 2.50 Å, 4 Ir at 3.03 Å and 4 La at 3.37 Å", "Ge": "2 Ir at 2.50 Å, 2 Pd at 2.50 Å, 1 Ge at 2.63 Å and 4 La at 3.31 Å [1 more La at 3.89 Å]"}, "lowest_mixture_of_other_formulas": [{"formula": "La2IrPd3Ge4", "space_group": "P4mm", "share_of_atoms": 0.667, "formation_energy_eV_per_atom": -0.883, "structure_is_from": "the Materials Project"}, {"formula": "LaIr2Ge2", "space_group": "P4/nmm", "share_of_atoms": 0.333, "formation_energy_eV_per_atom": -0.869, "structure_is_from": "the Materials Project"}], "energy_above_that_mixture_meV_per_atom": 73}, "structure": {"cell": {"a": 4.29, "c": 10.406}, "sites": [["La", "2a", 0, 0, 0], ["Ir", "2c", 0, 0.5, 0.25], ["Pd", "2d", 0, 0.5, 0.75], ["Ge", "4e", 0, 0, 0.3734]], "relaxed_in": "r²SCAN", "before_relaxation": {"source": "a calculated one from the Alexandria database", "space_group": "I-4m2", "cell": {"a": 4.336, "c": 10.388}, "sites": [["La", "2a", 0, 0, 0], ["Ir", "2c", 0, 0.5, 0.25], ["Pd", "2d", 0, 0.5, 0.75], ["Ge", "4e", 0, 0, 0.373]]}}, "notes_on_the_results": {"notes": ["The crystal lies 84 meV per atom above another structure of this formula, one from OQMD in space group P4/nmm. That structure has a formation energy of −0.890 eV per atom and 19.2 Å³ per atom, and is listed with 10 atoms in its primitive cell. On its own mesh of k-points, that structure's gap is zero in r²SCAN.", "Weak moments appear on a coarse mesh of k-points, but not on the finest."]}, "run_times": {"relaxation_and_ground_state": ["The learned potential PET-MAD, first guess at the structure, which DFT may not use (5 atoms): 13 s on 4 vCPUs (AMD EPYC).", "r²SCAN single point, 15 runs: from 10 s (5 atoms, 400 k-points, light settings) to 75 s (10 atoms, 216 k-points, spin-polarised, light settings) on 4 vCPUs (Intel Xeon), summing to 7.3 min.", "r²SCAN single point (10 atoms, 256 k-points, spin-polarised, light settings): 29 s on 16 vCPUs (Intel Xeon).", "r²SCAN relaxation, 2 runs (5 atoms): 34 s (972 k-points, 5 steps) and 56 s (400 k-points, spin-polarised, 6 steps) on 4 vCPUs (Intel Xeon).", "r²SCAN single point with band energies (5 atoms, 512 k-points, bands at 199 k-points): 31 s on 4 vCPUs (Intel Xeon).", "r²SCAN single point with density of states (5 atoms, 243 k-points, 1,944-point k-mesh for the density of states): 20 s on 4 vCPUs (Intel Xeon).", "r²SCAN+SOC single point with density of states (5 atoms, 243 k-points, 1,944-point k-mesh for the density of states): 34 s on 16 vCPUs (Intel Xeon).", "Together these used 56 vCPU-minutes."]}}